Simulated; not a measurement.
{"formula": "Y3Au2", "space_group": "P4/mbm", "property": "electron–phonon coupling and superconductivity", "method": {"name": "Harmonic phonons and their coupling to the electrons by linear response in PBEsol, with spin–orbit coupling, and then the isotropic Eliashberg equations, with an assumed μ* of 0.13, the conventional value (arXiv:cond-mat/9604124), which we take at the phonons' root mean square energy", "program": "dft", "known_error": "In our tests on 11 heavy superconductors it gave 0.4 to 3.4 times the measured transition temperatures, and typically 0.8 times."}, "notes": ["The mesh of phonons stands for a supercell 11 Å wide. The electrons' smearing of 0.4 eV, with which the phonons were calculated, can hide a weak charge-density wave. For the sums over the Fermi surface, the phonons and their coupling were interpolated onto a much denser mesh.", "Our own script gets the gap at 0 K, which is Δ and not 2Δ, from the isotropic transition by Mitrović's fit, the coherence length from that gap, and the penetration depth from λ and the plasma energy, as means over directions for a crystal without defects.", "It's in PBEsol since we don't run r²SCAN's linear response with spin–orbit coupling."], "caution": "Some of these results are doubtful; see the notes after them.", "structure": {"cell": {"a": 8.124, "c": 3.829}, "sites": [["Y", "2a", 0, 0, 0], ["Y", "4h", 0.1614, 0.6614, 0.5], ["Au", "4g", 0.3657, 0.8657, 0]], "relaxed_in": "r²SCAN", "starting_structure": "a measured one from the Crystallography Open Database"}, "values": {"electron_phonon_coupling_lambda": 0.44, "lambda_by_the_element_that_moves": {"Y": 0.24, "Au": 0.2}, "three_lowest_branches_share_of_lambda_percent": 30, "most_strongly_coupled_share_of_the_zone_that_gives_half_of_lambda_percent": 37, "superconducting_temperature_K": 0.26, "superconducting_temperature_at_other_mu_star_K": {"0.10": 0.54, "0.16": 0.11}, "superconducting_temperature_anisotropic_K": 0.24, "superconducting_temperature_by_mcmillans_formula_K": 0.33, "superconducting_temperature_by_allen_and_dynes_formula_K": 0.33, "superconducting_gap_meV": 0.04, "london_penetration_depth_nm": 150, "coherence_length_nm": 610, "sommerfeld_coefficient_with_phonon_enhancement_mJ_per_K2_per_mol_of_formula_units": 14, "states_of_both_spins_at_fermi_level_per_eV_per_atom": 0.83, "plasma_energy_eV": 1.6, "root_mean_square_fermi_speed_1e6_m_per_s": 0.17, "coupling_weighted_logarithmic_mean_phonon_energy_meV": 8.1, "coupling_weighted_root_mean_square_phonon_energy_meV": 11, "lambda_times_mean_square_phonon_energy_meV2": 51, "phonon_energy_below_which_half_of_lambda_lies_meV": 8.9, "highest_phonon_energy_meV": 20}, "ground_state": {"method": "r²SCAN", "program": "dft", "energy_above_hull_meV_per_atom": 48, "magnetic_order": "none"}, "notes_on_the_results": {"notes": ["A separate calculation in r²SCAN, without spin–orbit coupling, found an imaginary harmonic phonon, of 3.8i meV. So the crystal may distort, or its softest phonons may depend much on the method or the meshes, and these values may be well off.", "The values aren't for the structure given, but for the one to which it relaxes again in PBEsol without spin–orbit coupling, where its volume is 3.6% smaller.", "The density of states is averaged over much less than 0.1 eV, and a mean over that range differs from it.", "The anisotropic transition temperature is from equations that let the gap vary over the Fermi surface, and follow the density of states away from the Fermi level. At a quarter of that temperature, the middle 90% of the states at the Fermi level have gaps of 0.030 to 0.044 meV, a spread of 39% of their mean. With a transition under 1 K, that spread is unsure, and isn't among the values.", "With an eighth of the points on the mesh for the Fermi surface, λ comes out within 1%, and the transition within 0.1 K. The density of states on the mesh for the Fermi surface is 7% below the converged one, so λ is probably about as much too low. The figure that is given for the states at the Fermi level is the converged one, and not the mesh's. There were 2 runs, in which the phonons' mesh, the k-points and the Fermi surface's mesh stood for supercells of the following widths. At 11, 33 and 88 Å, the Fermi surface wasn't well resolved, and λ was 0.44. The run at 11, 33 and 132 Å gave this result. The phonons' own mesh wasn't refined. At q = (0.5, 0, 0), q = (0.5, 0, 0.5), q = (0.5, 0.5, 0) and q = (0.5, 0.5, 0.5) in the reciprocal axes of the cell that is given, where a distortion would double the primitive cell, the phonons are merely interpolated, so an instability there could be missed."]}, "run_times": {"this_property": ["PBEsol single point, 2 runs (10 atoms): 6 s (32 k-points) and 11 s (350 k-points) on 4 vCPUs (AMD EPYC).", "PBEsol relaxation (10 atoms, 160 k-points, 5 steps): 16 s on 4 vCPUs (AMD EPYC).", "PBEsol+SOC DFPT electron–phonon coupling with its ground state, Boltzmann resistivity and Eliashberg equations, 2 runs (10 atoms, 108 k-points, 4-point q-mesh): 84 min (2,048-point fine k- and q-mesh) and 1.7 h (6,912-point fine k- and q-mesh) on 60 vCPUs (AMD EPYC).", "Together these used 189 vCPU-hours."]}}